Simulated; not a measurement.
{"material": "amorphous SiO₂/largely crystalline HfO₂ with an oxide layer of 75% La and 25% Dy", "family": "dipole layers between amorphous silica and largely crystalline hafnia", "design": {"dopant": "La", "codopant": "Dy", "share": 25}, "added_cations_1e14_per_cm2": {"Dy": 1.81, "La": 5.44}, "method": "Learned potentials made this structure. NEP89 quenched the two films, and PET-MAD relaxed them, and then, with every mass set to 25 u, melted the middle of the stack at 5000 K, held it at 3200 K for 4.5 ps, cooled it to 1400 K in 9 ps and then to 100 K, and relaxed it. r²SCAN in our DFT code at 500 eV (PAW, Γ point, dipole correction) then relaxed it for up to 12 steps, towards 0.12 eV/Å. Atoms tagged 0 stayed where the potentials put them, and those tagged 2 moved as one body. The undoped stacks' and crystalline oxides' values were calculated beforehand in our DFT code, with the same PAW files. A threshold shift is the vacuum step of a blank, which is the same stack with a layer of HfO₂, less this stack's. The learned potential is poor for open 4f shells, so it melted Y in place of Dy, and only the DFT relaxation tells the two apart. There Dy is trivalent, with its 4f electrons held in the core, so their levels are left out of the gap.", "check_against_measurements": "This method missed its check: for six elements, differences between mean shifts were 0.32 V off, where 0.25 was allowed and predicting no change gives 0.44. That supports a large change's direction, and not its size. The other quantities are unchecked. Measured with Dy alone, in other stacks: about −0.25 V from a 1 nm cap, of which an unknown share reached the interface (Van Elshocht et al., Journal of Vacuum Science and Technology B 27, 209, 2009).", "limits": "There is no silicon channel, gate metal or fixed charge, and the layer was put at the interface by hand. The potentials have no explicit long-range electrostatics. PET-MAD's energies favour large dipoles more than r²SCAN's do, so it probably exaggerates differences between layers. The slab's free faces can set its gap. The melt's height is fixed by an assumed volume for each oxide, which the added thickness mostly repeats.", "note": "This is one small glass. Its step scatters from glass to glass by 0.6 to 1.2 V, depending on the layer, so only the mean of many is a prediction. A state's shares are as our DFT code divides it among the atoms, and another division would give other shares.", "caution": "Some of these results are doubtful; see the notes after them.", "zero_of_the_shifts": "The blank only adds HfO₂ to HfO₂, which should shift nothing, yet its vacuum step lies 0.26 ± 0.05 V from that of the stack with no layer, for an unknown cause. So the zero of these shifts is unsure by about that much, and those from the blank were mostly more negative than the measured ones.", "threshold_shift_of_all_cells_V": {"mean": -0.62, "standard_error": 0.06, "cells": 127, "mean_from_the_stack_with_no_layer": -0.359}, "r2SCAN": {"vacuum_step_hafnia_less_silica_eV": -0.202, "slab_gap_eV": 3.835, "highest_filled_state_shares": {"O": 0.95, "Si": 0.0, "Hf": 0.04, "Dy": 0.01, "La": 0.0}, "lowest_empty_state_shares": {"O": 0.61, "Si": 0.29, "Hf": 0.01, "Dy": 0.01, "La": 0.07}, "threshold_shift_V": -1.064, "largest_force_left_eV_per_angstrom": 0.084, "dopants": {"Dy": {"effective_coordination_number": 5.79, "oxygen_bond_angstrom": 2.302, "share_of_its_oxygens_on_Si": 0.18, "share_of_its_oxygens_on_Hf": 0.73}, "La": {"effective_coordination_number": 5.12, "oxygen_bond_angstrom": 2.408, "share_of_its_oxygens_on_Si": 0.43, "share_of_its_oxygens_on_Hf": 0.52}}, "Si_O_Si_bridges": 44, "oxygens_on_one_Si": 8, "O_O_bonds": 0}, "structure_from_the_learned_potentials": {"cell_angstrom": [10.5, 10.5, 29.0], "elements": "O O Si O O O O O O Si Si O Si Si Si O O O Si O O O Si O O O Si Si O O Si O O O Si O Si O O Si O O O O O Si O Si O Si Si O O Si Si Si O O O O O Si O O O O Si Si O O O O Hf O O Hf Hf O O Hf O O O Hf O O O O O O O O O Hf O O O Hf Hf O O Hf O Hf O O Hf O Hf O Hf O O O Hf O Hf Hf O O O O O Hf Hf O Hf Hf Hf Hf O O O O O O Hf O O O O Hf O O O Dy O O O La O O La La La Dy O O O O La La O O", "tags": "01111011100000101111101111100001011011100010001001100011011011101101010121122121111122211211222211222111122221212111122222112112111111221122222211111111111111111111", "positions_angstrom": [[4.499, 5.243, 7.862], [1.795, 2.445, 9.67], [6.736, 5.768, 11.482], [7.977, 7.039, 13.719], [3.929, 9.089, 11.874], [5.368, 9.921, 7.692], [8.846, 4.826, 14.791], [9.049, 0.35, 10.401], [10.471, 6.599, 9.933], [0.792, 3.009, 8.513], [7.914, 2.068, 6.238], [8.447, 5.785, 8.372], [2.76, 0.124, 5.498], [0.438, 2.083, 5.728], [8.885, 6.692, 9.619], [2.792, 8.955, 5.085], [0.728, 6.32, 12.588], [8.507, 8.304, 9.6], [0.57, 7.262, 11.303], [8.218, 6.108, 10.962], [10.248, 8.691, 11.542], [0.823, 3.657, 5.343], [3.466, 8.39, 10.474], [5.978, 1.1, 9.684], [7.802, 9.129, 12.092], [7.777, 2.719, 10.693], [1.548, 2.027, 11.228], [3.788, 9.513, 7.886], [1.086, 4.467, 7.794], [6.609, 2.054, 5.233], [2.963, 7.455, 5.915], [4.349, 7.203, 9.811], [4.731, 3.863, 5.608], [5.027, 2.906, 11.362], [4.524, 5.615, 9.46], [4.02, 1.155, 5.08], [3.796, 3.913, 11.717], [2.093, 7.676, 10.915], [6.07, 8.853, 14.161], [8.201, 5.135, 6.915], [9.337, 1.757, 5.485], [6.716, 5.608, 6.346], [10.43, 2.191, 11.608], [8.079, 3.522, 6.942], [2.84, 0.066, 7.117], [6.01, 0.874, 8.108], [5.949, 5.243, 10.174], [5.057, 2.26, 5.766], [9.622, 5.495, 6.144], [9.21, 2.002, 10.467], [6.328, 1.964, 11.025], [3.342, 8.028, 7.392], [1.396, 0.926, 5.038], [5.08, 5.308, 6.333], [3.027, 10.234, 12.742], [7.53, 5.508, 14.134], [7.493, 1.018, 7.429], [1.999, 0.545, 11.684], [6.024, 7.131, 12.077], [1.676, 6.366, 5.932], [3.453, 4.753, 10.327], [6.947, 8.11, 13.045], [9.822, 2.846, 9.22], [4.261, 6.503, 5.535], [3.369, 9.599, 9.436], [6.97, 4.786, 12.768], [0.707, 5.04, 6.282], [8.866, 9.29, 10.867], [0.707, 1.94, 7.31], [2.367, 3.133, 12.101], [5.08, 1.998, 7.379], [6.696, 1.046, 12.236], [9.137, 4.714, 22.423], [4.005, 8.604, 17.745], [8.51, 0.079, 15.518], [3.886, 2.127, 23.529], [7.386, 2.128, 23.531], [5.484, 4.66, 20.311], [5.635, 6.076, 23.904], [3.933, 5.929, 19.727], [2.589, 7.505, 19.831], [3.633, 5.842, 17.791], [9.208, 10.358, 20.422], [8.95, 9.356, 17.087], [0.382, 8.85, 22.147], [9.138, 3.272, 23.953], [3.885, 8.849, 22.144], [6.47, 5.557, 15.352], [8.67, 2.257, 19.366], [3.89, 6.128, 21.945], [7.71, 9.117, 18.842], [5.95, 2.171, 19.581], [7.38, 8.848, 22.146], [9.13, 9.962, 22.43], [7.384, 6.13, 21.945], [9.131, 0.828, 23.903], [0.277, 8.887, 18.673], [0.477, 7.536, 20.119], [5.633, 9.966, 22.433], [7.39, 3.599, 22.137], [2.135, 3.269, 23.947], [0.396, 0.4, 19.552], [5.714, 9.996, 20.359], [5.27, 1.54, 17.539], [2.361, 4.503, 20.233], [0.386, 6.13, 21.944], [5.638, 4.716, 22.422], [5.634, 0.831, 23.91], [0.382, 7.373, 23.533], [0.539, 6.083, 18.755], [3.884, 7.374, 23.533], [10.49, 2.079, 14.94], [9.13, 8.518, 23.958], [5.215, 7.497, 19.949], [0.317, 4.112, 19.277], [10.459, 8.643, 15.967], [7.285, 7.576, 20.04], [0.384, 2.126, 23.527], [2.133, 6.074, 23.9], [3.888, 3.598, 22.135], [2.134, 0.827, 23.9], [0.382, 0.879, 21.944], [10.083, 4.005, 17.452], [7.42, 0.588, 19.692], [7.38, 7.373, 23.534], [2.009, 5.476, 15.207], [3.481, 2.468, 19.811], [2.133, 9.961, 22.428], [5.483, 8.433, 16.233], [7.305, 3.858, 19.514], [7.444, 7.895, 16.608], [10.083, 0.575, 17.71], [2.068, 9.984, 20.339], [9.181, 4.55, 20.325], [3.892, 0.879, 21.946], [2.134, 8.517, 23.956], [3.93, 9.211, 19.624], [1.418, 2.236, 19.479], [7.381, 0.879, 21.947], [0.386, 3.599, 22.133], [5.631, 8.52, 23.962], [2.138, 4.713, 22.422], [9.134, 6.076, 23.902], [5.636, 3.274, 23.948], [3.969, 3.178, 18.096], [8.919, 2.183, 16.884], [4.027, 4.883, 12.966], [5.304, 2.534, 15.803], [5.166, 10.365, 16.293], [1.995, 7.386, 17.065], [3.928, 0.759, 13.506], [3.824, 0.702, 18.823], [4.313, 4.621, 15.968], [6.065, 0.86, 14.335], [10.466, 10.379, 14.329], [8.215, 5.663, 16.93], [7.452, 5.968, 18.913], [4.051, 7.29, 15.427], [9.136, 7.578, 20.655], [7.177, 0.861, 17.669], [0.498, 4.15, 14.146], [2.981, 6.954, 13.458], [7.286, 3.765, 17.525], [2.074, 9.302, 13.674]]}, "structure_after_r2SCAN": {"cell_angstrom": [10.5, 10.5, 29.0], "elements": "O O Si O O O O O O Si Si O Si Si Si O O O Si O O O Si O O O Si Si O O Si O O O Si O Si O O Si O O O O O Si O Si O Si Si O O Si Si Si O O O O O Si O O O O Si Si O O O O Hf O O Hf Hf O O Hf O O O Hf O O O O O O O O O Hf O O O Hf Hf O O Hf O Hf O O Hf O Hf O Hf O O O Hf O Hf Hf O O O O O Hf Hf O Hf Hf Hf Hf O O O O O O Hf O O O O Hf O O O Dy O O O La O O La La La Dy O O O O La La O O", "tags": "01111011100000101111101111100001011011100010001001100011011011101101010121122121111122211211222211222111122221212111122222112112111111221122222211111111111111111111", "positions_angstrom": [[4.499, 5.243, 7.862], [1.826, 2.443, 9.639], [6.82, 5.741, 11.456], [8.08, 6.98, 13.689], [4.02, 9.08, 11.844], [5.368, 9.921, 7.692], [8.928, 4.738, 14.735], [9.116, 0.322, 10.379], [10.543, 6.574, 9.892], [0.792, 3.009, 8.513], [7.914, 2.068, 6.238], [8.447, 5.785, 8.372], [2.76, 0.124, 5.498], [0.438, 2.083, 5.728], [8.949, 6.668, 9.614], [2.792, 8.955, 5.085], [0.807, 6.291, 12.549], [8.561, 8.274, 9.601], [0.666, 7.226, 11.261], [8.317, 6.046, 10.954], [10.369, 8.672, 11.478], [0.823, 3.657, 5.343], [3.548, 8.37, 10.46], [5.987, 1.1, 9.676], [7.945, 9.099, 12.11], [7.824, 2.691, 10.694], [1.61, 2.01, 11.198], [3.788, 9.513, 7.886], [1.086, 4.467, 7.794], [6.609, 2.054, 5.233], [2.963, 7.455, 5.915], [4.445, 7.208, 9.775], [4.731, 3.863, 5.608], [5.089, 2.89, 11.362], [4.592, 5.61, 9.462], [4.02, 1.155, 5.08], [3.861, 3.898, 11.721], [2.194, 7.622, 10.885], [6.195, 8.811, 14.14], [8.201, 5.135, 6.915], [9.337, 1.757, 5.485], [6.716, 5.608, 6.346], [10.496, 2.155, 11.588], [8.079, 3.522, 6.942], [2.84, 0.066, 7.117], [6.01, 0.874, 8.108], [6.027, 5.227, 10.143], [5.057, 2.26, 5.766], [9.622, 5.495, 6.144], [9.256, 1.974, 10.471], [6.376, 1.938, 11.023], [3.342, 8.028, 7.392], [1.396, 0.926, 5.038], [5.08, 5.308, 6.333], [3.123, 10.233, 12.696], [7.621, 5.455, 14.105], [7.493, 1.018, 7.429], [2.091, 0.534, 11.63], [6.138, 7.126, 12.027], [1.676, 6.366, 5.932], [3.527, 4.755, 10.338], [7.065, 8.068, 13.023], [9.836, 2.839, 9.22], [4.261, 6.503, 5.535], [3.382, 9.585, 9.432], [7.021, 4.756, 12.744], [0.707, 5.04, 6.282], [8.964, 9.261, 10.852], [0.707, 1.94, 7.31], [2.425, 3.117, 12.074], [5.08, 1.998, 7.379], [6.771, 0.976, 12.188], [9.363, 4.677, 22.395], [4.226, 8.563, 17.752], [8.622, 0.034, 15.475], [4.112, 2.09, 23.5], [7.612, 2.091, 23.502], [5.687, 4.611, 20.282], [5.861, 6.039, 23.875], [4.154, 5.903, 19.711], [2.808, 7.469, 19.817], [3.845, 5.81, 17.771], [9.441, 10.336, 20.391], [9.067, 9.325, 17.048], [0.608, 8.813, 22.119], [9.364, 3.234, 23.924], [4.111, 8.812, 22.116], [6.582, 5.523, 15.339], [8.863, 2.235, 19.323], [4.116, 6.091, 21.917], [7.936, 9.074, 18.832], [6.156, 2.134, 19.57], [7.606, 8.811, 22.117], [9.356, 9.925, 22.402], [7.61, 6.092, 21.917], [9.357, 0.791, 23.875], [0.529, 8.833, 18.644], [0.686, 7.497, 20.111], [5.859, 9.929, 22.405], [7.616, 3.562, 22.109], [2.361, 3.232, 23.918], [0.618, 0.351, 19.498], [5.942, 9.954, 20.334], [5.483, 1.517, 17.532], [2.593, 4.45, 20.208], [0.612, 6.093, 21.915], [5.864, 4.679, 22.394], [5.86, 0.794, 23.881], [0.608, 7.336, 23.505], [0.768, 6.039, 18.751], [4.11, 7.337, 23.505], [10.594, 2.055, 14.908], [9.356, 8.48, 23.929], [5.439, 7.457, 19.944], [0.517, 4.067, 19.236], [10.552, 8.578, 15.928], [7.509, 7.537, 20.028], [0.61, 2.089, 23.499], [2.359, 6.037, 23.871], [4.114, 3.561, 22.107], [2.36, 0.79, 23.872], [0.608, 0.842, 21.916], [10.222, 3.995, 17.429], [7.642, 0.553, 19.678], [7.606, 7.336, 23.506], [2.135, 5.444, 15.202], [3.702, 2.448, 19.803], [2.359, 9.924, 22.4], [5.623, 8.394, 16.214], [7.514, 3.826, 19.496], [7.567, 7.834, 16.598], [10.233, 0.513, 17.675], [2.287, 9.956, 20.314], [9.404, 4.511, 20.298], [4.117, 0.842, 21.918], [2.359, 8.48, 23.928], [4.149, 9.182, 19.625], [1.617, 2.197, 19.414], [7.607, 0.842, 21.918], [0.612, 3.562, 22.105], [5.857, 8.483, 23.934], [2.363, 4.676, 22.394], [9.36, 6.039, 23.873], [5.862, 3.236, 23.92], [4.176, 3.143, 18.08], [9.09, 2.144, 16.854], [4.097, 4.853, 12.974], [5.474, 2.49, 15.776], [5.365, 10.333, 16.295], [2.171, 7.364, 17.1], [4.024, 0.768, 13.447], [4.051, 0.67, 18.814], [4.434, 4.562, 15.955], [6.168, 0.814, 14.311], [10.565, 10.325, 14.293], [8.352, 5.603, 16.896], [7.676, 5.927, 18.902], [4.156, 7.294, 15.406], [9.353, 7.557, 20.668], [7.383, 0.82, 17.654], [0.617, 4.119, 14.145], [3.058, 6.95, 13.473], [7.433, 3.719, 17.505], [2.176, 9.299, 13.627]]}, "notes_on_the_results": {"known_limit": "Where our DFT code holds a lanthanide's 4f shell in the core, it uses pslibrary's PAW files with an added f projector. That projector was set by agreement with VASP, so a repeat in VASP isn't wholly independent. "}, "run_times": ["melt and quench of 2 cells with the learned potential PET-MAD, 64 runs (164 atoms): 2,838 to 6,521 s each on 4 vCPUs (AMD EPYC, Intel Xeon).", "r²SCAN relaxation in our DFT code, 127 runs (164 atoms): 148 to 838 s each on 16 vCPUs (AMD EPYC, Intel Xeon).", "HSE06 single point in our DFT code, 4 runs (164 atoms): 502 to 893 s each on 16 vCPUs (AMD EPYC, Intel Xeon)."]}